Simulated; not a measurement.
{"formula": "CuRhO2", "space_group": "P6_3/mmc", "property": "lattice thermal conductivity", "of": {"temperature_K": 600}, "method": {"name": "the phonons' Boltzmann equation with three-phonon, four-phonon and isotope scattering, and wave-like tunnelling between branches, on forces from r²SCAN", "program": "The DFT code, phono3py 4.13 and FourPhonon 1.3, with our own scripts for the force constants", "known_error": "In our test of r²SCAN near 300 K on 44 crystals that are bonded in three dimensions, it lay typically 13% above single crystals' measured values and 50% above polycrystals', and one in ten was off by a factor of 2."}, "notes": ["The conductivity is a mean over directions, for the perfect lattice as it is at 0 K, whether or not that survives to this temperature.", "The force constants were fitted to the forces in 78 randomly displaced supercells, with Born charges found by perturbation theory with r²SCAN.", "The strongest bonds set the cubic forces' share, which says little of a loosely held atom.", "The carriers' medians are weighted by the heat that each mode carries, and that of the free path needn't be the product of the other two. These medians follow whichever modes still carry the heat, so more scattering can raise them.", "Branches are counted from the lowest at each wavevector.", "The phonons' mesh has 1,445 wavevectors, and a listed mode's share of the heat is that of all its equivalent wavevectors together. The modes nearest Γ also stand for the longer waves that the mesh misses, so their shares, and those of the lowest frequencies, depend on the mesh. The four-phonon rates are sampled at random, so the lifetime and share of a mode that is scattered mostly that way can be far off.", "Tunnelling between branches is in the conductivity, and is left out of the shares of the heat and of the medians.", "The grains' walls are taken to scatter every phonon. The values by axis within one grain include tunnelling.", "The crystal is taken as perfectly ordered, and any mixing of its elements on one kind of site, as in a solid solution, would usually lower the conductivity, and greatly if their masses differ widely.", "Wavevectors q are in the reciprocal axes of the conventional cell.", "The remaining notes are on the crystal's structure and ground state.", "r²SCAN puts Cu's and Ag's filled d levels too high, so such a compound's gap is typically 0.8 to 1.5 eV too narrow, and can close."], "caution": "Some of these results are doubtful; see the notes after them.", "structure": {"cell": {"a": 3.085, "c": 11.351}, "sites": [["Cu", "2c", "1/3", "2/3", 0.25], ["Rh", "2a", 0, 0, 0], ["O", "4f", "1/3", "2/3", 0.0892]], "relaxed_in": "r²SCAN", "starting_structure": "a calculated one from the Open Quantum Materials Database"}, "values": {"conductivity_W_per_m_K": 34, "conductivity_by_axis_W_per_m_K": {"a": 33, "b": 33, "c": 35}, "isotopically_pure_conductivity_W_per_m_K": 34, "conductivity_in_100_nm_grains_W_per_m_K": 20, "conductivity_by_axis_within_one_100_nm_grain_W_per_m_K": {"a": 20, "b": 20, "c": 20}, "frequency_below_which_heat_is_carried_in_100_nm_grains_cm-1": {"50%": 156, "90%": 259}, "percent_of_heat_by_the_lowest_three_branches_in_100_nm_grains": 20, "lattice_thermal_diffusivity_mm2_per_s": 10, "isochoric_heat_capacity_MJ_per_m3_K": 3.26, "heat_carriers": {"median_free_path_nm": 41, "median_speed_km_per_s": 3.4, "median_lifetime_ps": 11, "percent_of_heat_capacity_that_carries_half_the_heat": 3.2}, "frequency_below_which_heat_is_carried_cm-1": {"50%": 109, "90%": 230}, "percent_of_heat_by_frequency_cm-1": {"0 to 50": 24, "50 to 100": 24, "100 to 150": 14, "150 to 200": 21, "200 to 250": 9, "250 to 300": 4, "over 300": 4}, "percent_of_heat_by_branch": {"1": 12, "2": 15, "3": 8, "4": 9, "5": 19, "6": 8, "7 to 24": 29}, "modes_that_carry_the_most_heat": [{"branch": 4, "at": "q = (1/17, 0, 1/5)", "equivalent_wavevectors": 12, "frequency_cm-1": 57, "speed_km_per_s": 6.3, "lifetime_ps": 47, "percent_of_heat": 3.2}, {"branch": 2, "at": "q = (1/17, 0, 1/5)", "equivalent_wavevectors": 12, "frequency_cm-1": 32, "speed_km_per_s": 3.4, "lifetime_ps": 130, "percent_of_heat": 2.5}, {"branch": 3, "at": "q = (1/17, 0, 0)", "equivalent_wavevectors": 6, "frequency_cm-1": 41, "speed_km_per_s": 5.4, "lifetime_ps": 82, "percent_of_heat": 2.5}, {"branch": 2, "at": "q = (1/17, 0, 0)", "equivalent_wavevectors": 6, "frequency_cm-1": 22, "speed_km_per_s": 3.0, "lifetime_ps": 250, "percent_of_heat": 2.4}, {"branch": 1, "at": "q = (1/17, 0, 1/5)", "equivalent_wavevectors": 12, "frequency_cm-1": 25, "speed_km_per_s": 2.9, "lifetime_ps": 170, "percent_of_heat": 2.3}, {"branch": 1, "at": "q = (1/17, 0, 0)", "equivalent_wavevectors": 6, "frequency_cm-1": 16, "speed_km_per_s": 2.3, "lifetime_ps": 360, "percent_of_heat": 2.0}, {"branch": 5, "at": "q = (0, 0, 1/5)", "equivalent_wavevectors": 2, "frequency_cm-1": 46, "speed_km_per_s": 7.7, "lifetime_ps": 100, "percent_of_heat": 1.8}, {"branch": 2, "at": "q = (1/17, 1/17, 1/5)", "equivalent_wavevectors": 12, "frequency_cm-1": 43, "speed_km_per_s": 3.7, "lifetime_ps": 76, "percent_of_heat": 1.5}], "heat_capacity_weighted_anharmonic_linewidth_percent_of_frequency": 1.0, "cubic_forces_at_classical_thermal_displacements_percent_of_harmonic": 21, "four_phonon_percent_of_heat_carrying_phonons_scattering": 23, "tunnelling_percent_of_conductivity": 1}, "ground_state": {"method": "r²SCAN", "program": "dft", "energy_above_hull_meV_per_atom": 0, "magnetic_order": "none"}, "notes_on_the_results": {"notes": ["The conductivity would be 43% higher without four-phonon scattering, and 1% lower in the relaxation-time approximation.", "Our own correction for the longest sound waves, which phono3py's mesh samples poorly, gives 7% of the conductivity.", "By the fitted force constants, the lowest optical mode at Γ is 46 cm⁻¹, moving the atoms mostly perpendicular to c, with 78% of its kinetic energy on Rh and 22% on O; and the lowest mode of the waves that double the cell, at A, is 30 cm⁻¹, moving the atoms mostly perpendicular to c, with 62% of its kinetic energy on Rh, 20% on Cu and 18% on O. Under 40 cm⁻¹ the fit can be off by tens of cm⁻¹, and can hide a weak instability. A mode can be low because its atoms are heavy, so these shares needn't show which atom is held most loosely.", "A separate calculation of its harmonic spectrum, by frozen waves, found no imaginary mode at its own wavevectors."]}, "run_times": {"this_property": ["Drawing of randomly displaced supercells: 1 s on 4 vCPUs (AMD EPYC).", "r²SCAN single point, 60 runs: from 11 s (24 atoms, 18 k-points) to 45 s (32 atoms, 24 k-points) on 4 vCPUs (AMD EPYC), summing to 24 min.", "r²SCAN single point, 22 runs: from 9 s (24 atoms, 50 k-points) to 21 s (40 atoms, 24 k-points) on 16 vCPUs (AMD EPYC), summing to 4.9 min.", "r²SCAN DFPT permittivity and Born charges with their ground state (8 atoms, 300 k-points, further k-points of its own for the field's response): 11 s on 16 vCPUs (AMD EPYC).", "phono3py and FourPhonon, phonon Boltzmann transport with three-phonon scattering and randomly sampled four-phonon processes, after a fit of force constants to given forces (8 atoms, 1,445 three-phonon q-points): 2.4 min on 16 vCPUs (Intel Xeon).", "Together these used 3.6 vCPU-hours."]}}